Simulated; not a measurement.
{"material": "rock-salt MgO with 4 Ga for Mg and 2 Mg vacancies in 16 formula units, in the lowest arrangement found, stress-free", "wanted": "its permittivity, soft modes and gap, as a capacitor's dielectric", "series": ["rock-salt MgO with 4 M for Mg and 2 Mg vacancies in 16 formula units, in the lowest arrangement found, stress-free: M changes", "rock-salt MgO with n times 2 Ga for Mg and 1 Mg vacancy, in the lowest arrangement found, stress-free: the share changes"], "method": "Plane-wave PAW DFT in VASP 6.6.1 (a patched build, r10), at 0 K and without spin, in a neutral periodic cell, Mg₁₀Ga₄O₁₆. It has a cutoff of 600 eV, mostly the GW potentials, a correction for Pulay stress, and 16 k-points, moved a quarter of a step off Γ. The learned potential PET-MAD relaxed all 218 distinct arrangements of the added and missing atoms. It then searched for distortions from 222 shaken starts, and PBEsol relaxed its lowest 5 minima and went on from the lowest. The arrangements had two searches, of which the second and longer favoured symmetric ones, and replaced the first only if PBEsol put it 3 meV per formula unit lower. As the cell repeats, its added Ga atoms form endless rows of sites under 4 Å apart. Each functional relaxed the atoms and the lattice itself, and went on downhill wherever a vibration at Γ was unstable, alone or with a strain, whose stiffness was taken from the learned potential. So only distortions with this cell's period were tried. Force constants are by central differences: along all 87 directions in PBEsol, and along the soft and polar ones (10 in r²SCAN+rVV10 and 8 in the LDA) in the others, with PBEsol's between the rest. Optical permittivities and Born charges are by perturbation theory, which VASP doesn't have for meta-GGAs. So each permittivity that is labelled r²SCAN+rVV10 has that functional's structure and forces, but PBEsol's optical part and Born charges on that structure. For fields of 1 MV/cm, the atoms are relaxed at fixed strain under the field's forces on their zero-field Born charges, with the symmetry that the field leaves. Gaps are on a finer mesh through Γ. A hybrid's is for the r²SCAN+rVV10 structure, as PBEsol's gap there plus the hybrid's change from it on a coarse mesh. The dielectric-dependent hybrid is PBE0 with its share of exact exchange set to 1 over PBEsol's mean optical permittivity there. In r²SCAN+rVV10 the force on an atom of Ga has a numerical ripple as it crosses the real-space grid. That was measured by sliding the whole crystal rigidly, at one k-point, and taken off the force constants, though some of it remains in the structure and in the values in a field. ", "definitions": "Permittivities are relative and at fixed strain, for one domain with classical ions at 0 K, and have no part from moving walls, hopping defects or carriers. a, b and c are the conventional axes of the ideal rock-salt structure, as this cell deforms them. Where it shears them, values along a, b and c are along the three perpendicular directions that lie nearest to them. A mean is a third of the trace. A numerical range is for every force constant being 0.1 eV/Å² stiffer or softer, and a permittivity is given as over a value where a direction that carries a dipole is too flat to resolve. The permittivity between two fields is the change in electric displacement over the change in field, each applied to the relaxed cell. An axis's soft mode is the lowest transverse vibration that gives at least a tenth of the ions' permittivity along it, or else the one that gives most. Where several give about a tenth, a slight change in the forces can change which that is. A negative frequency is an imaginary one. A polar distortion is one that allows a polarisation which the ions on their ideal sites wouldn't, and may be only a dopant's off-centring. Shifts are from the nearest ideal sites, less the anions' mean shift. Their polarisation has no part from the electrons, and includes that of the atoms that move around a dopant or vacancy, which isn't ferroelectricity. Space groups hold within 0.012 Å, and coordinations are Hoppe's effective ones. A cell's framework is the bonds of the cations on Mg's sites, up to 1.3 times each one's mean length. The cell counts as its phase while it keeps most of the ideal framework's bonds, gains few others, and keeps roughly its shape, so it may be tilted, distorted, or rebuilt around a dopant.", "known_errors": ["Against measurements, where the first method is judged by marks that were set beforehand. In these checks alone, a cell with any polar distortion counts as having a 1/ε of 0, since none of the measured crystals is ferroelectric.", "1/ε of rock-salt oxides at room temperature, in r²SCAN+rVV10, PBEsol and the LDA: 4 values are off by a mean 20%, 32% and 29%, or with signs −18%, −32% and −27% (mark 20%). That passes.", "1/ε between undoped oxides or their axes, in r²SCAN+rVV10, PBEsol and the LDA: 20 changes are off by 23%, 24% and 26% of their mean size (mark 50%); the sign is right in 20, 20 and 20 of 20 (mark 80%). That passes. Scored again afterwards, with each polar cell's own permittivity: 20 changes are off by 24%, 26% and 26% of their mean size; the sign is right in 20, 19 and 20 of 20.", "1/ε with doping or alloying, in rutile, perovskites and MgO, where Al in rutile has only a sign, in r²SCAN+rVV10, PBEsol and the LDA: 7 changes are off by 132%, 122% and 136% of their mean size (mark 50%); the sign is right in 8, 5 and 7 of 10 (mark 80%). That misses. Scored again afterwards, with each polar cell's own permittivity: 7 changes are off by 62%, 72% and 63% of their mean size; the sign is right in 8, 6 and 7 of 10.", "The permittivity in a field has no check against measurements for such oxides.", "Undoped oxides' soft modes at room temperature, in r²SCAN+rVV10, PBEsol and the LDA: 11 values are off by a mean 17%, 27% and 15%, or with signs −14%, −27% and −9% (mark 15%). That misses.", "Undoped oxides' lattice constants at room temperature, in r²SCAN+rVV10, PBEsol and the LDA: 12 values are off by a mean 0.2%, 0.3% and 1.2%, or with signs −0.2%, −0.3% and −1.2% (mark 0.5%). That passes.", "Undoped oxides' optical permittivity, which for the first method is PBEsol's on its structure, in r²SCAN+rVV10, PBEsol and the LDA: 7 values are off by a mean 15%, 16% and 15%, or with signs 15%, 16% and 15% (mark 10%). That misses.", "Undoped oxides' gaps, mostly optical ones, in HSE06, the dielectric-dependent hybrid, r²SCAN+rVV10, PBEsol and the LDA: 18 values are off by a mean 8%, 6%, 29%, 42% and 40%, or with signs −2.6%, 3.0%, −29%, −42% and −40% (mark 10%); 11 changes are off by 38%, 20%, 38%, 48% and 43% of their mean size (mark 50%); the sign is right in 10, 11, 10, 9 and 10 of 11 (mark 80%). That passes.", "Measured films of about Mg₁₃Be₃O₁₆ have a permittivity of 18 (Lee and others), nearly twice MgO's, which this method misses: r²SCAN+rVV10 gives about 9.6, against MgO's 9.5.", "A finer k-mesh moved a soft mode's force constant by up to 0.1 eV/Å² in rutile, anatase and SrTiO₃, which is about 3% of a permittivity of 100, and 30% of one of 1,000. Equivalent axes can differ by as much. Four cases were repeated whole on finer meshes, which moved their gaps by under 1%.", "In the first 63 repeats in Quantum ESPRESSO, with other potentials, PBEsol's 1/ε differed by a median 3%. Soft crystals differed more: KTaO₃'s permittivity was about 330 here and 2,500 there, and BaO's 109 and 75.", "A doped cell is one arrangement, and not an average over them. So the arrangement, and the cell's shape, can decide the sign of a change, and of a trend with the share.", "The learned potential slightly favours polar forms. Of the first 135 cells that were searched again from another seed, two ended lower, by 1 and 4 meV per formula unit. "], "static_permittivity_along_a_b_c": {"r²SCAN+rVV10": [10.3, 10.7, 20.0], "PBEsol": [11.0, 11.4, 25.1], "LDA": [10.4, 10.8, 20.6]}, "mean_static_permittivity": {"r²SCAN+rVV10": 13.7, "PBEsol": 15.9, "LDA": 13.9}, "optical_permittivity_along_a_b_c": {"PBEsol on the r²SCAN+rVV10 structure": [3.42, 3.44, 3.52], "PBEsol": [3.44, 3.46, 3.55], "LDA": [3.37, 3.39, 3.47]}, "along c (the most polarisable axis in PBEsol)": {"static_permittivity's_numerical_range": {"r²SCAN+rVV10": [19.7, 20.4], "PBEsol": [24.6, 25.8], "LDA": [20.2, 20.9]}, "permittivity_between_fields_of_±1_MV_per_cm": {"r²SCAN+rVV10": 20.5, "PBEsol": 24.9, "LDA": 20.5}, "polarisation_gained_in_each_field_uC_per_cm2": {"r²SCAN+rVV10": [1.72, 1.72], "PBEsol": [2.12, 2.12], "LDA": [1.73, 1.73]}, "energy_stored_in_each_field_J_per_cm3": {"r²SCAN+rVV10": [0.87, 0.87], "PBEsol": [1.05, 1.05], "LDA": [0.87, 0.87]}}, "soft_mode_along_a_b_c_per_cm": {"r²SCAN+rVV10": [337, 366, 155], "PBEsol": [188, 206, 128], "LDA": [197, 362, 154]}, "its_share_of_the_ions'_permittivity": {"r²SCAN+rVV10": [0.2, 0.15, 0.45], "PBEsol": [0.11, 0.1, 0.25], "LDA": [0.11, 0.13, 0.44]}, "the_cell's_lowest_and_highest_optical_vibration_per_cm": {"PBEsol": [128, 627]}, "gap_eV": {"r²SCAN+rVV10": 4.47, "PBEsol": 3.61, "LDA": 3.89, "HSE06": 5.57, "dielectric-dependent hybrid": 6.71}, "dielectric-dependent_hybrid's_share_of_exact_exchange": 0.289, "space_group": {"r²SCAN+rVV10": "C2/m", "PBEsol": "C2/m", "LDA": "C2/m"}, "a_b_c_A": {"r²SCAN+rVV10": [4.168, 4.178, 4.193], "PBEsol": [4.188, 4.2, 4.222], "LDA": [4.145, 4.154, 4.17]}, "angles_deg": {"r²SCAN+rVV10": [90.1, 90.0, 90.0], "PBEsol": [90.2, 90.0, 90.0], "LDA": [90.1, 90.0, 90.0]}, "volume_per_formula_unit_A3": {"r²SCAN+rVV10": 18.25, "PBEsol": 18.56, "LDA": 17.95}, "mean_polar_shift_of_Mg_along_a_b_c_A": {"r²SCAN+rVV10": [0.0, 0.0, 0.0], "PBEsol": [0.0, 0.0, 0.0], "LDA": [0.0, 0.0, 0.0]}, "what_explains_them_in_r²SCAN+rVV10": {"by_element": {"Mg": {"mean_bond_A": 2.087, "shortest_bond_A": 1.968, "coordination": 5.9, "largest_shift_A": 0.13, "mean_PBEsol_born_charge_along_a_b_c_e": [2.03, 2.03, 1.94]}, "Ga": {"mean_bond_A": 1.992, "shortest_bond_A": 1.858, "coordination": 5.6, "largest_shift_A": 0.07, "mean_PBEsol_born_charge_along_a_b_c_e": [2.83, 2.86, 3.37]}, "O": {"largest_shift_A": 0.22, "mean_PBEsol_born_charge_along_a_b_c_e": [-1.98, -1.98, -2.06]}}, "framework's_bonds": {"ideal": 84, "lost": 0, "new": 0}, "valence_edge": {"over_the_mean_potential_at_the_oxygen_cores_eV": 121.63, "elements'_shares": {"O": 0.95}}, "conduction_edge": {"over_the_mean_potential_at_the_oxygen_cores_eV": 126.09}}, "changes": {"from": "rock-salt MgO, stress-free", "1000 over the mean static permittivity": {"r²SCAN+rVV10": -32.6, "PBEsol": -36.0, "LDA": -34.4, "methods_agree_on_the_sign": "yes"}, "the permittivity between fields of ±1 MV/cm along the most polarisable axis": {"r²SCAN+rVV10": 11.03, "PBEsol": 14.8, "LDA": 11.1, "methods_agree_on_the_sign": "yes"}, "the gap, in eV": {"r²SCAN+rVV10": -1.28, "PBEsol": -1.04, "LDA": -1.15, "HSE06": -1.09, "dielectric-dependent hybrid": -1.4, "methods_agree_on_the_sign": "yes"}}, "r²SCAN+rVV10_structure": {"cell_A": [[4.168, 4.173, 4.189], [4.168, 4.183, -4.198], [-4.168, 4.183, -4.198]], "fractional_positions": {"Mg": "0.2495 0.0011 0.7552; 0.2505 0.2489 0.9948; 0.0025 0.7540 0.7565; 0.2495 0.5057 0.2506; 0.2505 0.7443 0.4994; 0.7503 0.0072 0.2315; 0.7497 0.2428 0.5185; 0.7503 0.4812 0.7576; 0.4975 0.4960 0.9935; 0.7497 0.7688 0.9924", "Ga": "0.9972 0.2480 0.2452; 0.0108 0.4977 0.5085; 0.5028 0.0020 0.5048; 0.4892 0.7523 0.2415", "O": "0.0010 0.0045 0.4962; 0.0021 0.2701 0.7296; 0.0010 0.4951 0.0055; 0.4979 0.9799 0.0204; 0.2707 0.0010 0.2716; 0.4979 0.5225 0.4777; 0.0021 0.7275 0.2723; 0.2303 0.5146 0.7449; 0.2293 0.2490 0.4784; 0.4990 0.2455 0.2538; 0.7398 0.9868 0.7266; 0.4990 0.7549 0.7445; 0.2697 0.7354 0.0051; 0.7562 0.5011 0.2573; 0.7602 0.2632 0.0234; 0.7438 0.7489 0.4927"}}, "run_times": ["a search with the learned potential PET-MAD (30 atoms): 132 s on 16 vCPUs (Intel Xeon).", "a search with the learned potential PET-MAD (30 atoms): 240 s on 32 vCPUs (AMD EPYC).", "PBEsol relaxation in VASP, 6 runs (30 atoms): 64 to 151 s each on 32 vCPUs (AMD EPYC, Intel Xeon).", "PBEsol forces on displaced atoms in VASP, 4 runs (30 atoms): 420 to 631 s each on 32 vCPUs (AMD EPYC, Intel Xeon).", "r²SCAN+rVV10 relaxation in VASP (30 atoms): 1,120 s on 32 vCPUs (AMD EPYC).", "PBEsol permittivity and Born charges by perturbation theory in VASP, 2 runs (30 atoms): 445 to 489 s each on 32 vCPUs (AMD EPYC).", "r²SCAN+rVV10 forces on displaced atoms in VASP, 4 runs (30 atoms): 585 to 902 s each on 32 vCPUs (AMD EPYC).", "r²SCAN+rVV10 forces on a crystal that slides across the grid in VASP, 2 runs (30 atoms): 1,073 to 1,112 s each on 16 vCPUs (Intel Xeon).", "r²SCAN+rVV10 relaxation under constant forces in VASP (30 atoms): 769 s on 32 vCPUs (AMD EPYC).", "r²SCAN+rVV10 levels on a fine mesh in VASP (30 atoms): 237 s on 32 vCPUs (AMD EPYC).", "PBEsol relaxation under constant forces in VASP (30 atoms): 102 s on 32 vCPUs (Intel Xeon).", "PBEsol levels on a fine mesh in VASP, 2 runs (30 atoms): 141 to 164 s each on 32 vCPUs (AMD EPYC).", "LDA relaxation in VASP (30 atoms): 177 s on 32 vCPUs (AMD EPYC).", "LDA forces on displaced atoms in VASP, 2 runs (30 atoms): 108 to 282 s each on 32 vCPUs (AMD EPYC, Intel Xeon).", "LDA permittivity and Born charges by perturbation theory in VASP (30 atoms): 446 s on 32 vCPUs (AMD EPYC).", "LDA relaxation under constant forces in VASP (30 atoms): 101 s on 32 vCPUs (AMD EPYC).", "LDA levels on a fine mesh in VASP (30 atoms): 115 s on 32 vCPUs (AMD EPYC).", "HSE06 single point in VASP (30 atoms): 637 s on 32 vCPUs (Intel Xeon).", "dielectric-dependent hybrid single point in VASP (30 atoms): 488 s on 32 vCPUs (Intel Xeon)."]}